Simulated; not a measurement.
{"formula": "Pd14AgZn", "space_group": "Amm2", "property": "relaxed structure and formation energy", "method": {"name": "r²SCAN", "program": "dft", "known_error": "On alloys and other crystals with few anions or none in our tests, it missed measured formation enthalpies by 0.05 eV per atom and volumes by 1.5% on average. Its competing phases and elements may have used any of our builds. Put on one zero, their energies agreed within 0.13 meV per atom in nine of ten, but about one magnetic run in fifty ended in another state."}, "notes": ["A learned potential took the relaxation's first steps, and DFT finished it. No distortion of lower symmetry was looked for, except any that an order of spins or orbitals brings, so the crystal may be unstable against one.", "The hull is built from a list of measured and predicted phases of these elements, in the same method. Most of those were relaxed by a learned potential and then loosely by DFT, which in a few left the potential's cell as it was.", "In our tests the cohesive energies of 22 transition metals missed by 0.4 eV per atom on average, and a compound carries its elements' errors in proportion.", "The states at the Fermi level are averaged over about 0.1 eV.", "A label such as Pd1 counts that element's sites, in the structure's order.", "The formation energy is relative to fcc Pd (ferromagnetic in r²SCAN, unlike the real metal; the moments lower that metal by about 10 meV per Pd atom), fcc Ag and hcp Zn.", "Our list of phases has no other structure of this formula, so none was compared."], "caution": "Some of these results are doubtful; see the notes after them.", "values": {"formation_energy_eV_per_atom": -0.075, "energy_above_hull_meV_per_atom": 27, "cohesive_energy_eV_per_atom": 3.93, "band_gap_eV": 0.0, "states_at_fermi_level_per_eV_per_atom": 1.03, "unenhanced_sommerfeld_coefficient_mJ_per_K2_per_mol_of_atoms": 2.43, "density_g_per_cm3": 11.51, "volume_Å3_per_atom": 14.99, "magnetic_order": "ferromagnetic", "kind_of_order_is_decided_in_this_method": false, "net_moment_μB_per_formula_unit": 4.03, "dimensions_of_bonding": 3, "is_polar": true, "nearest_neighbours_Å": {"Pd–Pd": 2.73, "Pd–Zn": 2.73, "Pd–Ag": 2.75}, "neighbours": {"Pd1, Pd2 and Pd5": "12 Pd at 2.75 to 2.81 Å [anticuboctahedron]", "Pd3": "11 Pd at 2.75 to 2.79 Å and 1 Ag at 2.78 Å [cuboctahedron]", "Pd4": "1 Zn at 2.73 Å and 11 Pd at 2.74 to 2.81 Å [cuboctahedron]", "Pd6": "2 Zn at 2.75 and 2.78 Å, 8 Pd at 2.75 to 2.79 Å and 2 Ag at 2.75 and 2.77 Å [anticuboctahedron]", "Pd7": "10 Pd at 2.73 to 2.80 Å, 1 Zn at 2.76 Å and 1 Ag at 2.77 Å [cuboctahedron]", "Ag": "10 Pd (2 at 2.75, 6 at 2.77 and 2 at 2.78 Å) and 2 Zn at 2.76 Å [anticuboctahedron]", "Zn": "10 Pd at 2.73 to 2.78 Å and 2 Ag at 2.76 Å [anticuboctahedron]"}, "lowest_mixture_of_other_formulas": [{"formula": "Pd8Zn", "space_group": "I4/mmm", "share_of_atoms": 0.562, "formation_energy_eV_per_atom": -0.166, "structure_is_from": "OQMD"}, {"formula": "Pd", "share_of_atoms": 0.312}, {"formula": "PdAg", "space_group": "R-3m", "share_of_atoms": 0.125, "formation_energy_eV_per_atom": -0.076, "structure_is_from": "the Materials Project"}], "energy_above_that_mixture_meV_per_atom": 27}, "structure": {"cell": {"a": 9.085, "b": 5.521, "c": 9.565}, "sites": [["Pd", "2a", 0, 0, 0], ["Pd", "2a", 0, 0, 0.4994], ["Pd", "4c", 0.2482, 0, 0.6649], ["Pd", "4c", 0.2543, 0, 0.1669], ["Pd", "4d", 0, 0.2493, 0.2498], ["Pd", "4e", 0.5, 0.2486, 0.5799], ["Pd", "8f", 0.2519, 0.2476, 0.4152], ["Ag", "2b", 0.5, 0, 0.8295], ["Zn", "2b", 0.5, 0, 0.3314]], "relaxed_in": "r²SCAN", "before_relaxation": {"source": "a calculated one from the Alexandria database", "space_group": "Amm2", "cell": {"a": 9.188, "b": 5.562, "c": 9.654}, "sites": [["Pd", "2a", 0, 0, 0], ["Pd", "2a", 0, 0, 0.4994], ["Pd", "4c", 0.2484, 0, 0.6643], ["Pd", "4c", 0.2541, 0, 0.1663], ["Pd", "4d", 0, 0.2494, 0.2497], ["Pd", "4e", 0.5, 0.2488, 0.5792], ["Pd", "8f", 0.2515, 0.2479, 0.4149], ["Ag", "2b", 0.5, 0, 0.8288], ["Zn", "2b", 0.5, 0, 0.3307]]}}, "notes_on_the_results": {"notes": ["The magnetic order is undecided, since the lowest states are too close to rank with confidence. DFT often gives a metal weak moments that the real one lacks, so this one's may not be real."]}, "run_times": {"relaxation_and_ground_state": ["The learned potential PET-MAD, first guess at the structure, which DFT may not use (16 atoms): 16 s on 4 vCPUs (AMD EPYC).", "r²SCAN single point, 2 runs (16 atoms): 43 s (180 k-points, light settings) and 52 s (48 k-points, spin-polarised) on 4 vCPUs (Intel Xeon).", "r²SCAN single point, 15 runs: from 16 s (16 atoms, 180 k-points, spin-polarised, light settings) to 2.5 min (32 atoms, 480 k-points, spin-polarised) on 16 vCPUs, summing to 14 min.", "r²SCAN relaxation, 2 runs (16 atoms): 29 s (180 k-points, spin-polarised, 5 steps) and 93 s (960 k-points, 4 steps) on 16 vCPUs.", "r²SCAN single point with band energies (16 atoms, 960 k-points, bands at 188 k-points, spin-polarised): 4.6 min on 16 vCPUs (Intel Xeon).", "Together these used 5.6 vCPU-hours."]}}